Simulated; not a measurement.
{"formula": "GdIn3", "space_group": "Pm-3m", "property": "relaxed structure and ground state", "method": {"name": "revPBE", "program": "dft", "in_general": "The crystal is relaxed with density functional theory in a plane-wave PAW code, using revPBE, a GGA functional, with spin. DFT starts from a learned potential's guess (PET-MAD or PET-OMat) where that lies near the starting structure, and from the starting structure too where the guess goes far. A few collinear magnetic orders are tried wherever a moment survives, and the relaxation keeps the starting symmetry unless such an order lowers it. All this is at 0 K, for perfectly ordered crystals, without zero-point energy, spin–orbit coupling, a Hubbard U or long-range dispersion forces."}, "values": {"volume_Å3_per_atom": 26.27, "density_g_per_cm3": 7.93, "formation_energy_eV_per_atom": -0.417, "band_gap_eV": 0.0, "magnetic_order": "antiferromagnetic", "net_spin_moment_μB_per_formula_unit": 0.0, "largest_atomic_spin_moment_μB": 7.04}, "structure": {"cell": {"a": 4.719}, "sites": [["Gd", "1a", 0, 0, 0], ["In", "3c", 0, 0.5, 0.5]], "relaxed_in": "revPBE", "starting_structure": "a calculated one from the Materials Project", "before_relaxation": {"space_group": "Pm-3m", "cell": {"a": 4.639}, "sites": [["Gd", "1a", 0, 0, 0], ["In", "3c", 0, 0.5, 0.5]]}}, "notes_on_the_results": {"notes": ["Relaxed GdIn₃: space group Pm-3m, 4 atoms in the primitive cell, 26.27 Å³ per atom, 7.93 g/cm³", "Neighbours: Gd has 12 In at 3.34 Å [cuboctahedron]. In has 4 Gd at 3.34 Å and 8 In at 3.34 Å [cuboctahedron].", "Formation energy: −0.417 eV per atom, from ferromagnetic hcp Gd (space group P6_3/mmc) and tetragonal In (space group I4/mmm).", "Magnetism: antiferromagnetic, with no net moment. Spins are opposed in 2/3 of the Gd–Gd pairs at 4.72 Å and in 2/3 at 6.67 Å. The spins form alternating (110) layers, 3.3 Å apart. The moments within atomic spheres, whose radii are about 0.4 of each atom's shortest bond and so grow with it, are Gd ±7.04 μB.", "This is the lowest state found from four collinear starts. On the structure relaxed from parallel spins, rougher runs with fewer k-points give the states these energies in meV per Gd, by the share of Gd–Gd pairs that are opposed: this order (2/3 at 4.72 Å), −16.2; 1/3 at 4.72 Å, −14.7; parallel, 0; all at 4.72 Å, +4.8. With the full k-points, and relaxed only where that promised a gain, this state lies 15.4 meV per Gd below parallel spins. Relaxing this order promised next to no gain, so its structure is the one to which the parallel start relaxed.", "Band gap (revPBE): none, so it is a metal. The density of states at the Fermi level, averaged over about 0.1 eV, is 0.64 per eV per atom."]}, "run_times": {"this_calculation": ["revPBE single point, 6 runs (spin-polarised): from 4 s (4 atoms, 5×5×5 k-mesh) to 7 s (8 atoms, 250 k-points, light settings) on 4 vCPUs (AMD EPYC), summing to 31 s.", "revPBE single point (8 atoms, 1,024 k-points, spin-polarised): 10 s on 16 vCPUs (AMD EPYC).", "revPBE relaxation (4 atoms, 500 k-points, spin-polarised, 4 steps): 7 s on 4 vCPUs (AMD EPYC).", "revPBE relaxation (4 atoms, 2,048 k-points, spin-polarised, 3 steps): 6 s on 16 vCPUs (AMD EPYC).", "revPBE single point with band energies (8 atoms, 1,024 k-points, bands at 128 k-points, spin-polarised): 16 s on 16 vCPUs (AMD EPYC).", "Together these used 11 vCPU-minutes."]}}